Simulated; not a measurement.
{"formula": "TlV5S8", "space_group": "Cm", "property": "relaxed structure and formation energy", "method": {"name": "r²SCAN", "program": "our DFT code", "known_error": "On compounds other than oxides and halides in our tests, it missed measured formation enthalpies by 0.06 eV per atom and volumes by 1.6% on average. Its competing phases and elements may have used one too. Put on one zero, their energies agreed within 0.13 meV per atom in nine of ten, but about one magnetic run in fifty ended in another state."}, "notes": ["The values with spin–orbit coupling rest on a further run, with no atom moved and the spins started along c. All the others leave it out. In our tests on six compounds, our DFT code and VASP differed by 0.01 eV per atom on average in the coupling's effect on the formation energy.", "The hull is built from a list of measured and predicted phases of these elements, in the same method. Most of those were relaxed by a learned potential and then loosely by DFT, which in a few left the potential's cell as it was.", "In our tests the cohesive energies of 22 transition metals missed by 0.4 eV per atom on average, and a compound carries its elements' errors in proportion.", "Without spin–orbit coupling, which lowers free atoms of Tl, Pb, Bi and Po, the cohesive energy is too high.", "A label such as V1 counts that element's sites, in the structure's order.", "The formation energy is relative to hcp Tl, bcc V and orthorhombic S₈.", "r²SCAN can choose the wrong magnetic order, or give one to a crystal that really has none."], "caution": "Some of these results are doubtful; see the notes after them.", "structure": {"cell": {"a": 17.69, "b": 3.495, "c": 8.598, "beta": 105.21}, "sites": [["Tl", "2a", 0, 0, 0], ["V", "2a", 0.1534, 0, 0.4715], ["V", "2a", 0.2067, 0, 0.8414], ["V", "2a", 0.4902, 0, 0.4981], ["V", "2a", 0.7841, 0, 0.1401], ["V", "2a", 0.8462, 0, 0.5097], ["S", "2a", 0.0718, 0, 0.6522], ["S", "2a", 0.2594, 0, 0.3322], ["S", "2a", 0.3327, 0, 0.0032], ["S", "2a", 0.4116, 0, 0.6785], ["S", "2a", 0.5799, 0, 0.3169], ["S", "2a", 0.6586, 0, 0.9797], ["S", "2a", 0.7372, 0, 0.6525], ["S", "2a", 0.9214, 0, 0.3272]], "relaxed_in": "r²SCAN", "before_relaxation": {"source": "a measured one from the Crystallography Open Database", "space_group": "C2", "cell": {"a": 17.465, "b": 3.301, "c": 8.519, "beta": 103.94}, "sites": [["Tl", "2a", 0, 0, 0], ["V", "2b", 0, 0.555, 0.5], ["V", "4c", 0.1507, 0.044, 0.4912], ["V", "4c", 0.2094, 0.039, 0.8538], ["S", "4c", 0.0739, 0.021, 0.6756], ["S", "4c", 0.0849, 0.537, 0.3168], ["S", "4c", 0.1614, 0.541, 0.0013], ["S", "4c", 0.2405, 0.536, 0.6589]]}}, "values": {"formation_energy_eV_per_atom": -1.165, "energy_above_hull_meV_per_atom": 0, "cohesive_energy_eV_per_atom": 4.67, "band_gap_eV": 0.29, "gap_is_direct": false, "least_direct_gap_eV": 0.48, "density_g_per_cm3": 4.63, "volume_Å3_per_atom": 18.32, "magnetic_order": "ferrimagnetic", "kind_of_order_is_decided_in_this_method": true, "net_moment_μB_per_formula_unit": 2.0, "formation_energy_with_spin_orbit_eV_per_atom": -1.153, "band_gap_with_spin_orbit_eV": 0.28, "dimensions_of_bonding": 3, "is_polar": true, "nearest_neighbours_Å": {"V–S": 2.29, "Tl–S": 3.23}, "neighbours": {"Tl": "10 S at 3.23 to 3.54 Å and 2 Tl at 3.49 Å", "V1": "6 S at 2.37 to 2.54 Å and 1 V at 3.07 Å [VS₆ octahedron, angles 84 to 96°]", "V2, V4 and V5": "6 S at 2.29 to 2.55 Å and 3 V at 3.07 to 3.11 Å [VS₆ octahedron, uneven bonds, angles 83 to 98°]", "V3": "6 S at 2.34 to 2.50 Å and 2 V at 3.11 Å [VS₆ octahedron, angles 85 to 96°]", "S1": "4 V (1 at 2.38, 2 at 2.43 and 1 at 2.51 Å) and 1 Tl at 3.54 Å", "S2 and S7": "5 V at 2.48 to 2.55 Å", "S3, S4 and S6": "3 V at 2.29 to 2.39 Å and 2 Tl at 3.30 to 3.44 Å", "S5": "3 V (2 at 2.37 and 1 at 2.50 Å) and 2 Tl at 3.23 Å", "S8": "4 V (1 at 2.31, 2 at 2.40 and 1 at 2.54 Å) and 1 Tl at 3.45 Å"}, "lowest_mixture_of_other_formulas": [{"formula": "V3S4", "space_group": "C2/m", "share_of_atoms": 0.5, "formation_energy_eV_per_atom": -1.304, "structure_is_from": "the Materials Project"}, {"formula": "V5S8", "space_group": "C2/m", "share_of_atoms": 0.309, "formation_energy_eV_per_atom": -1.2, "structure_is_from": "the Materials Project"}, {"formula": "Tl3VS4", "space_group": "I-43m", "share_of_atoms": 0.191, "formation_energy_eV_per_atom": -0.739, "structure_is_from": "the Materials Project"}], "energy_above_that_mixture_meV_per_atom": -1}, "measured": ["Measured at an unlisted temperature, in space group C2: a = 17.465 Å, b = 3.301 Å, c = 8.519 Å and β = 103.94° (Fournès et al., Materials Research Bulletin 12, 1, 1977; COD 1524378). The relaxed volume is 7.6% larger. The relaxed crystal has another symmetry than the measured one: its cell's shape differs by strains of up to 3.3%, and its atoms are displaced by up to 0.17 Å.", "Measured on TlV5S8 (C2): density 4.9 g/cm³ (measured density).", "Measured on TlV5S8 (C2): volume 17.02 Å³/atom (diffraction)."], "notes_on_the_results": {"notes": ["DFT reaches this structure both by itself and after a learned potential has taken the relaxation's first steps. No distortion of lower symmetry was looked for, except any that an order of spins or orbitals brings, so the crystal may be unstable against one.", "Its volume ends 8% larger than in the measured structure from which it began, which is beyond the usual error.", "The crystal's relaxation began in space group C2 with 14 atoms in the primitive cell, and didn't keep that symmetry.", "Through its 10 S, Tl shares faces with 2 Tl and 2 V, edges with 6 V, and corners with 14 V. Through their 6 S, V1 and V5 each share a face with 1 V, edges with 1 Tl and 6 V, and corners with 3 Tl and 4 V (V–S–V 127 to 133°). Through their 6 S, V2 and V4 each share faces with 1 Tl and 1 V, edges with 4 V, and corners with 4 Tl and 6 V (V–S–V 127 to 133°). Through its 6 S, V3 shares edges with 4 Tl and 6 V, and corners with 4 V (V–S–V 129 to 133°).", "Another structure of this formula, one from the Materials Project in space group C2, lies 6 meV per atom above the crystal.", "The band gap runs from the top of the valence bands at a point near k = (0.83, 0, 0.25) in the minority spin to the bottom of the conduction bands at a point near k = (1, 0.13, −0.01) in the other. At their nearest, the two edges' k-points lie 0.30 Å⁻¹ apart. The least direct gap within one spin lies at the zone-boundary point k = (0, 0, 0.5). Here k is in the reciprocal axes of the conventional cell.", "Spin–orbit coupling changes the gap by at most a third, and on average narrows the direct gaps by under a third of the least one, so the bands are taken not to be inverted by it.", "Calculated moments can open a gap as narrow as this crystal's in one that is really a metal, as r²SCAN's do in TaSe₂, though a real gap may also be wider."]}, "run_times": {"relaxation_and_ground_state": ["Our DFT code, r²SCAN single point, 2 runs (14 atoms, 60 k-points, spin-polarised): 26 to 28 s each on 4 vCPUs (AMD EPYC).", "Our DFT code, r²SCAN single point, 38 runs (light settings): from 15 s (14 atoms, 192 k-points) to 67 s (56 atoms, 48 k-points, spin-polarised) on 16 vCPUs (AMD EPYC), summing to 20 min.", "Our DFT code, r²SCAN relaxation, with its SCF unconverged (14 atoms, 192 k-points, spin-polarised): 3.2 min on 16 vCPUs (AMD EPYC).", "Our DFT code, r²SCAN relaxation (14 atoms, 192 k-points, spin-polarised, 30 steps): 60 min on 16 vCPUs (AMD EPYC).", "Our DFT code, r²SCAN relaxation, 22 runs (spin-polarised): from 11 s (14 atoms, 80 k-points, 2 steps) to 4.5 min (28 atoms, 96 k-points, 8 steps) on 16 vCPUs, summing to 34 min.", "Our DFT code, r²SCAN single point with band energies, 3 runs (14 atoms, spin-polarised): from 23 s (60 k-points, bands at 20 k-points) to 94 s (176 k-points, bands at 277 k-points) on 16 vCPUs (AMD EPYC), summing to 2.6 min.", "Our DFT code, r²SCAN+SOC single point with band energies, 2 runs (14 atoms, 60 k-points): 2.8 min (bands at 20 k-points) and 15 min (with a search for the band edges over many further k-points) on 16 vCPUs (AMD EPYC).", "Together these used 37 vCPU-hours."]}}